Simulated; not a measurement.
{"formula": "TiSi", "space_group": "Pnma", "property": "relaxed structure and ground state", "method": {"name": "r²SCAN-L", "program": "VASP 6.6.1", "in_general": "The crystal is relaxed with density functional theory in VASP, a plane-wave PAW code, using r²SCAN-L, a meta-GGA functional that takes the density's Laplacian in place of the orbitals' kinetic energy, with spin. DFT starts from a learned potential's guess (PET-MAD or PET-OMat) where that lies near the starting structure, and from the starting structure too where the guess goes far. A few collinear magnetic orders are tried wherever a moment survives, and the relaxation keeps the starting symmetry unless such an order lowers it. All this is at 0 K, for perfectly ordered crystals, without zero-point energy, spin–orbit coupling, a Hubbard U or long-range dispersion forces. VASP gives the energies, forces and stresses, and our own optimiser moves the atoms and the cell, with the stress corrected for the finite cutoff. With moments it converges badly in VASP at these settings. In our tests on 16 small magnets a tenth of its runs failed, and only four crystals had a result after four or more hours on 16 CPUs. Four elements that it doesn't take here converged in it to energies that seem too low by over 0.1 eV per atom, and a compound could do the same.", "caveats": ["In our tests this functional took one or more elements, which it isn't run on, to energies that seem too low by over 0.1 eV per atom. A compound could do the same."]}, "structure": {"cell": {"a": 6.518, "b": 3.632, "c": 4.98}, "sites": [["Ti", "4c", 0.1763, 0.25, 0.1282], ["Si", "4c", 0.0441, 0.25, 0.645]], "relaxed_in": "r²SCAN-L", "starting_structure": "a calculated one from the Materials Project", "before_relaxation": {"space_group": "Pnma", "cell": {"a": 6.512, "b": 3.632, "c": 4.993}, "sites": [["Ti", "4c", 0.1757, 0.25, 0.1282], ["Si", "4c", 0.0439, 0.25, 0.6446]]}}, "values": {"volume_Å3_per_atom": 14.73, "density_g_per_cm3": 4.28, "formation_energy_eV_per_atom": -0.709, "band_gap_eV": 0.0, "magnetic_order": "none"}, "notes_on_the_results": {"notes": ["Relaxed TiSi: space group Pnma, 8 atoms in the primitive cell, 14.73 Å³ per atom, 4.28 g/cm³", "Neighbours: Ti has 7 Si at 2.56 to 2.76 Å and 8 Ti (2 at 3.19, 4 at 3.23 and 2 at 3.48 Å). Si has 2 Si at 2.39 Å and 7 Ti at 2.56 to 2.76 Å.", "Formation energy: −0.709 eV per atom, from hcp Ti (space group P6_3/mmc) and Si (space group Fd-3m).", "Magnetism: no moments. No lower state came from starting with parallel spins.", "Band gap (r²SCAN-L): none, as the valence and conduction bands overlap, by at least 0.40 eV. The density of states at the Fermi level, averaged over about 0.1 eV, is 0.26 per eV per atom."]}, "run_times": {"this_calculation": ["VASP, r²SCAN-L single point, 4 runs (8 atoms): from 1.7 min (54 k-points, spin-polarised, light settings) to 5.5 min (360 k-points) on 4 vCPUs (AMD EPYC), summing to 12 min.", "The learned potential PET-OMat, finite-difference Hessian to precondition DFT's relaxation, 2 runs (8 atoms): 8 to 13 s each on 4 vCPUs (Intel Xeon).", "VASP, r²SCAN-L relaxation, 2 runs (8 atoms): 6.6 min (168 k-points, 4 steps) and 8.7 min (360 k-points, 3 steps) on 16 vCPUs (AMD EPYC).", "VASP, r²SCAN-L single point with band energies (8 atoms, 360 k-points, bands at 856 k-points): 10 min on 16 vCPUs (AMD EPYC).", "Together these used 7.6 vCPU-hours."]}}